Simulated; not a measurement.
{"formula": "CaCrFeC2", "space_group": "I-4m2", "property": "optical response and colour of a metal", "method": {"name": "r²SCAN", "program": "dft", "known_error": "In our tests on 21 metals, its reflectance near 633 nm missed the measured one by 4 percentage points in the median, but by 19 to 28 in copper, TiN and AuAl₂, and in an earlier test by 38 in VN."}, "notes": ["The spectrum is that of independent particles, without local fields or spin–orbit coupling. The free electrons' damping isn't calculated, but taken as 0.1 eV. The transitions between bands are smeared by 0.1 eV, and their lifetimes, which would smooth peaks and dips, are left out.", "A reflectance is a flat surface's at normal incidence, and the colour is that of its mirror reflection in daylight. They and ε are means over polarisations. The film is free-standing and has that mean ε, and the sunlight is AM1.5G. The sphere is far smaller than the wavelength, and a value for a range is a mean over photon energy.", "These are the figures of the magnetic order that is given, and can change much with that order. The plasma energy and colour can be far off if the moments are false.", "The lowest plasmon is taken as the first energy at which ε₁ rises through zero with an ε₂ under 2, or under 5 if that zero is sharp. The strongest peak of energy loss can lie far higher. Over 8 eV ε₁ often grazes zero, so the plasmon can be many eV wide, and another zero could have counted. Its energy hasn't been tested against measurement.", "The remaining notes are on the crystal's structure and ground state.", "r²SCAN puts the magnetic metals Cr, Fe and Co too low in energy beside many of their compounds, so one that has been made can seem unstable, most of all where that element is among its competing phases.", "r²SCAN can give a metal moments that are too large, or that the real one lacks, and can choose the wrong order."], "values": {"unscreened_plasma_energy_of_free_electrons_eV": 3.03, "least_unscreened_plasma_energy_over_polarisations_eV": 1.51, "polarisation_of_plasmon_and_onset": "across c", "lowest_plasmon_eV": 11.98, "interband_onset_eV": null, "reflectance_percent": {"450 nm": 36, "550 nm": 36, "633 nm": 40, "650 nm": 40}, "permittivity_at_633_nm": {"ε1": 2.3, "ε2": 10}, "interband_ε2": {"0.5 eV": 23, "0.75 eV": 22, "1 eV": 17, "1.25 eV": 14, "1.5 eV": 17, "2 eV": 9.9, "3 eV": 6.8, "5 eV": 8.6}, "colour_CIELAB": {"L*": 67, "a*": 2, "b*": 3, "C*": 4}, "sunlight_absorbed_by_an_opaque_piece_percent": 56, "daylight_through_a_10_nm_film_percent": 42, "width_of_hyperbolic_range_eV": 0.0, "absorption_of_a_small_sphere_in_water_um2_per_um3": {"400 to 700 nm": 19, "700 to 1350 nm": 8.1}, "mean_interband_ε2_from_800_to_2500_nm": 18}, "structure": {"cell": {"a": 3.502, "c": 10.18}, "sites": [["Ca", "2a", 0, 0, 0], ["Cr", "2c", 0, 0.5, 0.25], ["Fe", "2d", 0, 0.5, 0.75], ["C", "4e", 0, 0, 0.3354]], "relaxed_in": "r²SCAN", "starting_structure": "a calculated one from the Alexandria database"}, "ground_state": {"method": "r²SCAN", "program": "dft", "energy_above_hull_meV_per_atom": 130, "magnetic_order": "antiferromagnetic"}, "notes_on_the_results": {"notes": ["The free electrons' plasma energy is 3.03 eV (3.6 across c and 1.5 along c). The plasmon is given for light polarised across c, where the crystal conducts best. That polarisation's ε₁ first rises through zero at 1.05 eV, but with an ε₂ of 17 that is too damped to count as a plasmon. The lowest zero that is sharp, or has little loss, is the plasmon at 11.98 eV.", "Up to 8 eV, the mean ε₂ of the transitions between bands has a local peak of 9.8 at 4.4 eV. For light polarised across c, the ε₂ of the transitions between bands is already over 1 at 0.3 eV, the lowest energy that is looked at, so no onset is given. A clear window, in which it stays under 1 just above the plasmon, is looked for only where the plasmon lies under 5 eV.", "At 633 nm, by axis, ε is 0.15 + 11i across c and 6.6 + 7.2i along c. Depending on the polarisation, it reflects 44% across c and 31% along c, a contrast of 14 points by the unrounded values.", "Between 0.5 and 5 eV, a small sphere of it in water absorbs with its most prominent peak at 3.28 eV, where its cross-section for each volume is 27 μm² per μm³ and ε is 2.5 + 7.0i for the polarisation that absorbs most. By 5 eV that cross-section has risen further, to 36. The sphere's plasmon needs ε₁ near −3.5 and a small ε₂.", "From 5.66 eV to 8 eV, the highest that is looked at, ε₁ is negative for one polarisation and positive for another, and that is the widest of several such stretches. But to count as hyperbolic it has to be larger in size than ε₂ in both, and no such range is 0.05 eV wide. Within that stretch it comes nearest at 6.44 eV, where ε is −2.6 + 6.3i across c and 5.3 + 7.0i along c."]}, "run_times": {"this_property": ["r²SCAN single point with independent-particle optics (10 atoms, 784 k-points, 196-point k-mesh for the optics, 121 bands, k·p interpolation between the k-points, spin-polarised): 39 s on 16 vCPUs (Intel Xeon)."]}}